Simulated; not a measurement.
{"formula": "Al2SiO5", "space_group": "Pnma", "property": "doping limits", "method": {"name": "r²SCAN supercells of the charged native defects, at one k-point, corrected for their size, and set against HSE06's band edges", "program": "VASP 6.6.1, with our DFT code for the band edges and the permittivity, and pydefect 0.10.1 for the correction", "known_error": "Where two crystals' limits differed by 0.75 eV or more, the one with the lower value had reached the higher measured carrier density in 26 of 26 p-type pairs, mostly against three oxides, and 36 of 47 n-type ones, and in wide gaps the limits can be too hopeful by 0.7 eV or more."}, "notes": ["The limits are from vacancies of Al, Si and O; the vacancy of a whole SiO₄ ion; interstitial Al, Si and O; the antisites O on Al, O on Si, Al on O, Si on O, Si on Al and Al on Si. Of the sites of O, only three were calculated. Net charges are in brackets, with any spin. With its electrons paired, each is taken at its usual charges, or, if it has none, at growing charges of both signs, up to one that is too great for it, and beyond 4 only as far as its ions' full charges lead. Unpaired electrons are tried where one of those states has a level for them. A listed state needn't be the defect's stable one anywhere in the gap, and at a high charge may include carriers that the host traps beside it. No molecular ion was calculated as an interstitial. The supercell has 64 atoms, and its images lie 9.5 Å apart. There, at one mean-value k-point, away from Γ, VASP relaxed 143 defect structures with PBEsol, and then, with r²SCAN, each defect's best at each charge that it held. A relaxation stops, often at its first step in the second functional, once it is predicted to gain under 4 meV more in the first or 8 meV in the second, and that gain is counted. One that runs out of steps may have up to 50 meV left. The size correction (after Kumagai and Oba) uses a static permittivity of 6.5 to 7.5 by axis.", "A limit is the Fermi level at which the first of these native defects costs nothing, and says nothing of whether a dopant dissolves or is shallow.", "The remaining notes are on the crystal's structure and ground state.", "The gap in r²SCAN is typically 20 to 30% too narrow, by our tests."], "caution": "Some of these results are doubtful; see the notes after them.", "values": {"host_band_gap_eV": 7.07, "p_type_limit_above_valence_band_eV": 1.83, "n_type_limit_below_conduction_band_eV": 1.6, "growth_for_these_limits": "the best for each doping", "are_only_lower_bounds": true}, "structure": {"cell": {"a": 7.68, "b": 5.767, "c": 7.499}, "sites": [["Al", "4a", 0, 0, 0], ["Al", "4c", 0.1549, 0.25, 0.3575], ["Si", "4c", 0.3403, 0.25, 0.8464], ["O", "4c", 0.0017, 0.25, 0.5231], ["O", "4c", 0.0665, 0.25, 0.1431], ["O", "4c", 0.4091, 0.25, 0.6399], ["O", "8d", 0.2227, 0.0143, 0.8742]], "relaxed_in": "r²SCAN", "starting_structure": "a measured one from the Crystallography Open Database"}, "ground_state": {"method": "r²SCAN", "program": "our DFT code", "energy_above_hull_meV_per_atom": 0, "magnetic_order": "none"}, "notes_on_the_results": {"notes": ["Aligned by the mean electrostatic potential, HSE06's valence-band top lies 0.90 eV below r²SCAN's, and its conduction-band bottom 0.20 eV above r²SCAN's, whose gap is 5.97 eV with the supercell's settings. The chemical potentials are bounded by the crystal's competing phases, calculated in our DFT code with r²SCAN at 0 K, and by O₂ at 1000 K and 1 bar, with free energies from CODATA and the NIST-JANAF tables. Any lower form of its own formula is ignored.", "p-type limit: 1.83 eV, counted from the valence-band top into the gap. With the Fermi level there, Si on Al (+) costs nothing. This is in the growth that favours p-type doping most, with chemical potentials, counted from the elements at 0 K, of −6.62 eV for Al, −6.87 eV for Si and −1.10 eV for O, in equilibrium with O₂ gas at 1000 K and 1 bar and solid Al₂O₃ from the Materials Project.", "In that growth, with the Fermi level at the valence-band top, the formation energies, in the order in which the donors would pin it, are −1.83 eV for Si on Al (+), −2.62 eV for the O vacancy (2+), −1.77 eV for interstitial Al (3+), −1.87 eV for Al on O (5+), −0.02 eV for interstitial Si (4+), 0.26 eV for Si on O (6+), 0.45 eV for Al on O (4+, spin 1/2), 1.03 eV for Si on O (4+), 1.15 eV for Al on O (3+), 2.05 eV for Si on O (5+, spin 1/2), 2.04 eV for interstitial Si (3+, spin 1/2), 4.04 eV for Si on O (3+, spin 1/2), 2.74 eV for interstitial Al (2+, spin 1/2), 1.79 eV for the O vacancy (+, spin 1/2), 7.46 eV for O on Si (4+), 6.51 eV for O on Si (3+, spin 1/2), 5.93 eV for Al on O (2+, spin 1/2), 6.16 eV for O on Si (2+, spin 1), 7.26 eV for Si on O (2+), 6.76 eV for O on Al (+), 7.21 eV for O on Si (+, spin 1/2), 10.65 eV for Al on O (+) and 11.03 eV for Si on O (+, spin 1/2). Where a defect costs more at a greater charge, by these energies it never takes that charge with the Fermi level in the gap. For the SiO₄ vacancy (4+) and a lower form of O on Si (4+) there is only a rough estimate from PBEsol, by which each would pin the Fermi level later. Si on Al (+) has 4 O at 1.61 to 1.68 Å, where Al had 4 O at 1.71 to 1.80 Å.", "n-type limit: 1.60 eV, counted from the conduction-band bottom into the gap. With the Fermi level there, Al on Si (−) costs nothing. This is in the growth that favours n-type doping most, with chemical potentials, counted from the elements at 0 K, of −1.48 eV for Al, 0.00 eV for Si and −4.53 eV for O, in equilibrium with elemental Si and solid SiO₂ from the Materials Project.", "In that growth, with the Fermi level at the conduction-band bottom, the formation energies, in the order in which the acceptors would pin it, are −1.60 eV for Al on Si (−), −1.29 eV for the Al vacancy (3−), −0.77 eV for interstitial O (2−), 1.01 eV for O on Al (5−), 0.85 eV for the Si vacancy (4−), 2.96 eV for O on Al (4−, spin 1/2), 4.43 eV for Si on O (4−), 6.13 eV for Si on O (5−, spin 1/2), 3.80 eV for the Si vacancy (3−, spin 1/2), 2.58 eV for the Al vacancy (2−, spin 1/2), 2.86 eV for Si on O (2−), 6.12 eV for O on Si (4−), 4.68 eV for O on Al (3−), 4.82 eV for Si on O (3−, spin 1/2), 6.29 eV for Al on O (3−), 8.02 eV for O on Si (3−, spin 1/2), 2.78 eV for interstitial O (−, spin 1/2), 6.30 eV for Al on O (2−, spin 1/2), 7.73 eV for O on Al (2−, spin 1/2), 3.92 eV for Si on O (−, spin 1/2), 10.88 eV for O on Si (2−), 6.64 eV for Al on O (−), 11.67 eV for O on Al (−) and 14.25 eV for O on Si (−, spin 1/2). Where a defect costs more at a greater charge, by these energies it never takes that charge with the Fermi level in the gap. For a lower form of O on Al (5−), a lower form of O on Si (4−), O on Si (6−) and O on Si (5−) there is only a rough estimate from PBEsol, by which each would pin the Fermi level later. Al on Si (−) has 4 O at 1.68 to 1.75 Å, where Si had 4 O at 1.58 to 1.65 Å.", "HSE06 often falls short in a gap this wide. DD-RSH-CAM, a hybrid whose exact exchange follows the crystal's screening in r²SCAN, puts the band edges 9.5 eV apart, by our DFT code and without spin–orbit coupling. In oxides that is often 0.5 eV or more too wide. With its edges in place of HSE06's, the same defects would give a p-type limit of 3.63 eV and an n-type limit of 2.28 eV. That can't be trusted across so large a difference, but the limits from HSE06 are probably too hopeful.", "O on Al (3+) and O on Al (2+) are left out, since each doesn't hold that charge here, and takes electrons from the valence band or from distant atoms. Whether a defect holds a charge was tested only in PBEsol or r²SCAN, so a state that is left out might be held with the Fermi level between r²SCAN's band edge and HSE06's.", "Another form of this crystal is 5 meV per atom lower, so this one may be unstable to a distortion that this supercell can't hold."]}, "run_times": {"this_property": ["Our DFT code, r²SCAN single point (32 atoms, 36 k-points): 11 s on 4 vCPUs (AMD EPYC).", "Our DFT code, HSE06 single point with band energies (32 atoms, 16 k-points, bands at 2 k-points): 62 s on 16 vCPUs (AMD EPYC).", "Our DFT code, r²SCAN single point with band energies (32 atoms, 54 k-points, bands at 4 k-points): 15 s on 4 vCPUs (AMD EPYC).", "Our DFT code, r²SCAN DFPT Γ-point phonons, permittivity and Born charges with their ground state (32 atoms, 36 k-points, further k-points of its own for the field's response): 47 s on 16 vCPUs (AMD EPYC).", "pydefect, finite-size charge corrections, 192 runs: 1 to 3 s each on 4 vCPUs, summing to 6.2 min.", "Our DFT code, r²SCAN DFPT permittivity and Born charges with their ground state (32 atoms, 36 k-points, further k-points of its own for the field's response): 14 s on 16 vCPUs (AMD EPYC).", "Our DFT code, RPA@r²SCAN dielectric matrix at one q-point with its ground state (32 atoms, 2 k-points, 1,386 empty bands, 150 eV screening cutoff): 40 s on 16 vCPUs (AMD EPYC).", "Our DFT code, DD-RSH-CAM single point (32 atoms, 16 k-points): 56 s on 16 vCPUs (AMD EPYC).", "Our DFT code, DD-RSH-CAM's screened stand-in single point with band energies (32 atoms, 16 k-points, bands at 2 k-points): 1.7 min on 16 vCPUs (AMD EPYC).", "Its runs, timed or not, include those on the perfect crystal, and any on an element, but not those behind its hull of competing phases."]}}